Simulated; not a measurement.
{"formula": "ScCoH3", "space_group": "Cmcm", "property": "band gap", "method": {"name": "HSE06, without phonons or spin–orbit coupling", "program": "dft", "known_error": "In our tests on 44 magnetic insulators of 3d metals, HSE06 missed the measured gap, mostly an edge of absorption, by 0.7 eV on average, and was usually too wide."}, "notes": ["Whether the gap is direct is judged in the zone of the magnetic cell, which is twice as large as the crystal's primitive cell and folds its bands.", "HSE06 can open a false gap in a magnetic chalcogenide, pnictide or intermetallic compound of V, Cr, Fe, Co or Ni that is really a metal, or make a real gap far too wide: in one of our tests three times the measured one.", "The remaining notes are on the crystal's structure and ground state.", "r²SCAN can choose the wrong magnetic order, or give one to a crystal that really has none."], "caution": "The crystal's structure or ground state is in some doubt; see the notes after the results.", "values": {"band_gap_eV": 0.49, "gap_type": "indirect", "least_direct_gap_eV": 0.95}, "structure": {"cell": {"a": 3.481, "b": 10.449, "c": 4.286}, "sites": [["Sc", "4c", 0, 0.1288, 0.25], ["Co", "4c", 0, 0.4198, 0.25], ["H", "4c", 0, 0.9237, 0.25], ["H", "8f", 0, 0.3141, 0.5041]], "relaxed_in": "r²SCAN", "starting_structure": "a calculated one, made by putting other elements into a structure from the Materials Project or the Crystallography Open Database and relaxing it with the learned potential PET-OMat"}, "ground_state": {"method": "r²SCAN", "program": "dft", "energy_above_hull_meV_per_atom": 0, "band_gap_eV": 0.19, "magnetic_order": "antiferromagnetic"}, "notes_on_the_results": {"notes": ["The remaining notes are on the crystal's structure and ground state.", "Calculated moments can open a gap as narrow as this crystal's in one that is really a metal, as r²SCAN's do in TaSe₂, though a real gap may also be wider."]}, "run_times": {"this_property": ["HSE06 single point with band energies, 5 runs (20 atoms, 50 k-points, spin-polarised): from 13 s (bands at 1 k-point) to 64 s (bands at 12 k-points) on 16 vCPUs, summing to 2.9 min.", "PBEsol+U single point, 2 runs (20 atoms, 18 k-points, spin-polarised): 6 to 7 s each on 4 vCPUs (Intel Xeon).", "PBEsol+U search for the lowest filling of the orbitals (20 atoms, 18 k-points, spin-polarised, light settings): 6 s on 4 vCPUs (Intel Xeon).", "Together these used 48 vCPU-minutes."]}}